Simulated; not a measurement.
{"formula": "Y6WTe2", "space_group": "P-62m", "property": "plasma frequency and Fermi velocity", "method": {"name": "r²SCAN+rVV10", "program": "The DFT code and BoltzTraP2 26.3.1", "known_error": "In our tests on 28 metals, its plasma frequencies missed the measured ones by 13% in the median and were mostly too high, most of all in the magnets Fe and FeSn, at 1.7 and 2.6 times the measured."}, "notes": ["BoltzTraP2 interpolated the bands from 3100 irreducible k-points. The sums over the Fermi surface are at 300 K, without spin–orbit coupling. The plasma frequency is Drude's, unscreened. All electrons are taken to have one mean free path λ, which isn't calculated. Correlations that make electrons heavier are left out."], "structure": {"cell": {"a": 8.205, "c": 4.275}, "sites": [["Y", "3f", 0.3929, 0, 0], ["Y", "3g", 0.7628, 0, 0.5], ["W", "1a", 0, 0, 0], ["Te", "2d", "1/3", "2/3", 0.5]], "relaxed_in": "r²SCAN+rVV10", "starting_structure": "a calculated one from the Open Quantum Materials Database"}, "values": {"plasma_frequency_eV": 2.04, "rms_fermi_velocity_1e5_m_per_s": 2.34, "resistivity_times_mean_free_path_1e-16_ohm_m2": 30.0, "lowest_plasma_frequency_eV": 1.9, "highest_plasma_frequency_eV": 2.3, "resistivity_times_mean_free_path_along_best_axis_1e-16_ohm_m2": 24.0, "resistivity_times_mean_free_path_along_worst_axis_1e-16_ohm_m2": 34.2}, "ground_state": {"method": "r²SCAN+rVV10", "program": "dft", "energy_above_hull_meV_per_atom": 108, "magnetic_order": "none"}, "notes_on_the_results": {"notes": ["The plasma frequency is 1.90 eV in the ab plane and 2.30 along c, with a root mean square of 2.04. On their own k-mesh, these sums have 0.81 states per eV and atom at the Fermi level.", "The resistivity times λ is 34.2 × 10⁻¹⁶ Ω m² in the ab plane and 24.0 along c, with a harmonic mean of 30.0."]}, "run_times": {"this_property": ["r²SCAN+rVV10 single point with band energies (9 atoms, 225 k-points, bands at 42 k-points): 19 s on 4 vCPUs (AMD EPYC).", "r²SCAN+rVV10 single point with band energies, 11 runs (9 atoms, 225 k-points): from 9 s (bands at 80 k-points) to 56 s (bands at 1,550 k-points) on 16 vCPUs (AMD EPYC), summing to 4.7 min.", "BoltzTraP2, band interpolation and Boltzmann transport, 6 runs (9 atoms, 5 bands): from 4 s (42 irreducible k-points) to 93 s (3,100 irreducible k-points) on 4 vCPUs (Intel Xeon), summing to 2.0 min.", "Together these used 84 vCPU-minutes."]}}